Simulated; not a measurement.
{"formula": "YVO4", "space_group": "I4_1/a", "property": "point defect", "of": {"defect": "Mo on V's site"}, "method": {"name": "HSE06 supercell at one k-point, with the atoms held where r²SCAN left them after a search in PBEsol, and corrected for its size", "program": "VASP 6.6.1, with our DFT code for the band gap and the permittivities, and pydefect 0.10.1 for the correction", "known_error": "Twenty donors' levels were 0.13 eV from measured ones on average, but the eight deeper than 0.1 eV were 0.3 off and the worst 1.2."}, "notes": ["Charges from +1 to −1 were calculated, in a supercell of 60 atoms whose images lie 9.7 Å apart. There, at one mean-value k-point, away from Γ, VASP relaxed seven defect structures with PBEsol, and then, with r²SCAN, the best at each charge that the defect held. A relaxation stops, often at its first step in the second functional, once it is predicted to gain under 4 meV more in the first or 8 meV in the second, and that gain is counted. One that runs out of steps may have up to 50 meV left. The size correction (after Kumagai and Oba) uses a static permittivity of 12.0 to 17.4 by axis.", "Only the nearest neighbours are listed, so longer bonds may be left out.", "In such a compound of V, HSE06's gap may be too wide as well as too narrow, and the levels' depths err with it.", "The remaining notes are on the crystal's structure and ground state.", "A real form can lie above another if it is made at high pressure or temperature. DFT can also misrank two forms, as r²SCAN puts rutile above anatase, and hcp Co above bcc.", "In our tests on thirteen oxides of pentavalent V, the gap in r²SCAN was from 13% narrower than the measured one to 30% wider, and more often wider."], "caution": "Some of these results are doubtful; see the notes after them.", "structure": {"origin_choice": 2, "cell": {"a": 5.028, "c": 11.203}, "sites": [["Y", "4a", 0, 0.25, 0.125], ["V", "4b", 0, 0.25, 0.625], ["O", "16f", 0.1446, 0.0034, 0.2946]], "relaxed_in": "r²SCAN", "starting_structure": "a calculated one from the Materials Project"}, "values": {"host_band_gap_eV": 4.4, "stable_charges": [1, 0], "transition_levels": [{"charges": "+1/0", "above_valence_band_eV": 3.42, "below_conduction_band_eV": 0.98}]}, "ground_state": {"method": "r²SCAN", "program": "our DFT code", "energy_above_hull_meV_per_atom": 24, "magnetic_order": "none"}, "notes_on_the_results": {"notes": ["VASP then ran HSE06 on three of the defect's structures and on the perfect cell, with the atoms held. Those are the states that were stable in r²SCAN or might become so, and the hybrid hasn't tested any other charge. The valence-band top is the perfect cell's highest level, moved by r²SCAN's step from its k-point to the true top, and the gap of 4.4 eV is HSE06's by our DFT code.", "As the Fermi level rises through the gap, the defect's charge goes from +1 to 0. (+1/0) lies 3.42 eV above the valence-band top and 0.98 eV below the conduction-band bottom. No negative state was found to be stable in the gap.", "Counting from the valence-band top, the study from r²SCAN's energies, in the same gap, has (+1/0) at 3.48 eV.", "At a charge of +1, it has 4 O at 1.77 Å, where V had 4 O at 1.72 Å. At a charge of 0, with one unpaired electron and 79% of the atoms' spin on one Mo, it has 4 O at 1.82 Å, where V had 4 O at 1.72 Å.", "Where Mo has a partly filled d or f shell, its levels are less sure, since its structures and spins are r²SCAN's, and a hybrid too can misplace such a shell. At a charge of −1 the extra electrons spread widely from each of the search's usual starting structures that settled in PBEsol, whose conduction band lies too low. A DX centre isn't ruled out.", "The remaining notes are on the crystal's structure and ground state.", "The crystal lies 24 meV per atom above another structure of this formula, a measured one (COD 9009764) in space group I4_1/amd."]}, "run_times": {"this_property": ["Our DFT code, r²SCAN single point (12 atoms, 75 k-points): 4 s on 4 vCPUs (Intel Xeon 6975P-C).", "Our DFT code, HSE06 single point with band energies (12 atoms, 32 k-points, bands at 2 k-points): 19 s on 16 vCPUs (Intel Xeon).", "Our DFT code, r²SCAN single point with band energies (12 atoms, 128 k-points, bands at 4 k-points): 6 s on 4 vCPUs (AMD EPYC).", "Our DFT code, r²SCAN DFPT Γ-point phonons, permittivity and Born charges with their ground state (12 atoms, 75 k-points, further k-points of its own for the field's response): 27 s on 4 vCPUs (Intel Xeon 6975P-C).", "pydefect, finite-size charge corrections, 9 runs: 2 to 3 s each on 4 vCPUs (AMD EPYC), summing to 20 s.", "Its runs, timed or not, include those on the perfect crystal, and the semilocal search for the defect's structures."]}}